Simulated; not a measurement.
{"formula": "C15H9ClO2", "space_group": "P-1", "property": "refractive index and optical absorption", "method": {"name": "r²SCAN+rVV10 by independent particles, moved to HSE06's gap, without excitons, local fields, phonons or spin–orbit coupling", "program": "dft", "known_error": "In our tests on three crystals of molecules or rare-gas atoms the refractive index was 6 to 9% too high, partly because their relaxed cells are denser than the measured ones."}, "notes": ["Local fields, which are strong in a molecule or a molecular ion, would lower the index most along its bonds, and can halve the birefringence, though they hardly changed a carbonate's.", "The onsets rest on HSE06's gap, which is too narrow in such crystals, and leave out excitons, which lower a real edge and so take back much of that error, or reverse it. In our two tests, that gap lay 0.3 and 0.4 eV above the measured edge of absorption.", "Coordinates of k are in the reciprocal axes of the conventional cell.", "The remaining notes are on the crystal's structure and ground state.", "In a crystal of molecules, the gap in r²SCAN+rVV10 was typically 35 to 45% narrower than by G₀W₀ in our tests."], "structure": {"cell": {"a": 6.753, "b": 7.117, "c": 13.038, "alpha": 98.01, "beta": 104.71, "gamma": 108.8}, "sites": [["C", "2i", 0.2125, 0.3034, 0.216], ["C", "2i", 0.2186, 0.2037, 0.119], ["C", "2i", 0.2319, 0.501, 0.6273], ["C", "2i", 0.2319, 0.2159, 0.3065], ["C", "2i", 0.2311, 0.3153, 0.4089], ["C", "2i", 0.233, 0.5817, 0.7302], ["C", "2i", 0.246, 0.0157, 0.1093], ["C", "2i", 0.2455, 0.2244, 0.4934], ["C", "2i", 0.2516, 0.3108, 0.6028], ["C", "2i", 0.2547, 0.0248, 0.2956], ["C", "2i", 0.2548, 0.4725, 0.8101], ["C", "2i", 0.2629, 0.9261, 0.197], ["C", "2i", 0.2627, 0.9276, 0.3866], ["C", "2i", 0.2757, 0.2054, 0.6852], ["C", "2i", 0.2775, 0.2854, 0.7889], ["H", "2i", 0.1959, 0.4509, 0.2252], ["H", "2i", 0.2041, 0.2721, 0.0496], ["H", "2i", 0.2154, 0.5878, 0.5657], ["H", "2i", 0.217, 0.7281, 0.749], ["H", "2i", 0.2244, 0.466, 0.4185], ["H", "2i", 0.2519, 0.9404, 0.0327], ["H", "2i", 0.2811, 0.7795, 0.191], ["H", "2i", 0.2924, 0.0591, 0.6676], ["H", "2i", 0.2946, 0.2027, 0.8524], ["O", "2i", 0.255, 0.0337, 0.4814], ["O", "2i", 0.2735, 0.7609, 0.3868], ["Cl", "2i", 0.2531, 0.5734, 0.939]], "relaxed_in": "r²SCAN+rVV10", "starting_structure": "a measured one from the Crystallography Open Database"}, "values": {"refractive_index_at_long_wavelengths": 1.92, "electronic_permittivity": 3.77, "refractive_index_at_589_nm": 2.04, "refractive_index_at_589_nm_by_polarisation": {"nearly perpendicular to the bc plane": 1.52, "at 8° from b": 2.05, "at 14° from c": 2.55}, "birefringence_at_long_wavelengths": 0.776, "birefringence_at_589_nm": 1.025, "abbe_number": 7.9, "onset_of_direct_absorption_at_1_per_μm_eV": 3.25, "onset_above_band_gap_eV": 0.05, "onset_of_direct_absorption_at_10_per_μm_eV": 3.25, "direct_absorption_at_589_nm_per_μm": 0, "efficiency_of_an_ideal_solar_cell_0.5_μm_thick_by_direct_absorption_percent": 2.5}, "ground_state": {"method": "r²SCAN+rVV10", "program": "dft", "energy_above_hull_meV_per_atom": 222, "magnetic_order": "none"}, "notes_on_the_results": {"notes": ["Every transition is moved up by 0.62 eV, which makes the least direct gap 3.25 eV, as in HSE06. The band gap in HSE06 is 3.20 eV, and without phonons nothing is absorbed between the two.", "The transition across r²SCAN+rVV10's least direct gap, at a point near k = (0.19, 0.34, −0.22), is allowed: its Kane energy 2|p|²/m is 1.55 eV, as a mean over polarisations.", "Some polarisation reaches 1 per μm at 3.25 eV, and at 3.47 eV all of them do, a spread of 0.22 eV. The first polarisation lies at 31° from c and the last nearly perpendicular to the bc plane, 88° apart.", "Up to 10 eV, the mean ε₂, smoothed by 0.1 eV, has 8 peaks, of which the lowest in energy and the most prominent are 7.5 at 3.6 eV, 3.0 at 5.1 eV, 3.0 at 5.9 eV and 2.9 at 6.3 eV.", "The mean indices, the absorption, its onsets and the efficiency are from n and k averaged over the three principal polarisations, whose permittivities are the eigenvalues of the complex tensor. The electronic permittivity is the mean of those eigenvalues in the static limit, and so needn't be the mean index squared.", "At photon energies where a polarisation has a negative ε₁ and an ε₂ under 0.05, it reflects light and hardly absorbs it, so its k counts as zero in the absorption, the onsets and the efficiency.", "The remaining notes are on the crystal's structure and ground state.", "Its volume ends 6% smaller than in the measured structure from which it began. The calculation leaves out thermal and zero-point expansion."]}, "run_times": {"this_property": ["HSE06 single point with band energies (54 atoms, 18 k-points, bands at 8 k-points): 22 s on 32 vCPUs (AMD EPYC).", "r²SCAN+rVV10 single point with independent-particle optics (54 atoms, 32 k-points, 16-point k-mesh for the optics, 221 bands, k·p interpolation between the k-points): 56 s on 16 vCPUs (Intel Xeon).", "r²SCAN+rVV10 single point with independent-particle optics (54 atoms, 32 k-points, 1 k-point for the optics, 77 empty bands): 21 s on 16 vCPUs (AMD EPYC).", "Together these used 32 vCPU-minutes."]}}